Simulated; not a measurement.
{"material": "amorphous Sb₄₆As₂₁Se₃₃", "nominal_atomic_percent": {"As": 21.0, "Sb": 46.0, "Se": 33.0}, "how_its_cells_were_made": "A learned potential (a NEP) cooled 6 melts of about 100 atoms (starting temperature 1200 K) at 0.7 to 2.1 K/ps, under 0.3 GPa, and another, PET-MAD, annealed them. VASP, in r²SCAN+rVV10 without spin, then relaxed each glass's atoms and volume at 0 K. The melts were cooled under a load, which was chosen to bring six trial glasses near their measured densities. So fast a quench leaves more disorder than a real glass has, and the composition may really crystallise or unmix.", "cell": "Number 2 of 6. One cell's values scatter about the glass's.", "atoms_in_the_cell": {"As": 21, "Sb": 47, "Se": 34}, "structure": {"method": "A learned potential's quench, last relaxed in r²SCAN+rVV10 by our DFT code.", "cubic_cell_side_angstrom": 14.448, "positions_angstrom": {"As": [[13.07, 3.76, 2.69], [14.19, 2.79, 0.74], [9.44, 10.0, 2.02], [8.6, 13.45, 3.37], [1.0, 2.56, 5.27], [8.44, 1.33, 6.92], [8.59, 6.95, 3.51], [13.7, 4.16, 11.38], [2.58, 1.84, 3.47], [6.26, 9.83, 4.95], [14.4, 9.98, 14.3], [13.7, 0.0, 2.89], [6.31, 0.91, 5.82], [9.68, 6.85, 11.02], [6.48, 13.04, 6.76], [11.07, 8.4, 1.01], [10.43, 6.15, 2.04], [1.14, 0.98, 1.67], [13.22, 1.92, 4.36], [11.84, 0.6, 11.54], [5.79, 8.51, 6.95]], "Sb": [[6.8, 7.69, 1.63], [7.3, 7.13, 9.75], [10.13, 9.04, 4.39], [0.72, 7.9, 1.32], [0.57, 4.98, 4.13], [12.53, 8.65, 12.93], [1.55, 6.72, 12.11], [0.11, 12.55, 7.66], [12.23, 0.94, 0.81], [8.97, 10.82, 6.33], [13.97, 1.7, 10.31], [13.56, 13.78, 13.18], [4.93, 7.72, 3.83], [14.09, 9.26, 6.59], [4.48, 1.37, 12.16], [10.74, 12.33, 2.06], [8.85, 8.08, 13.29], [10.16, 0.56, 4.98], [4.28, 4.03, 10.93], [3.27, 9.13, 7.67], [6.55, 4.85, 0.99], [4.55, 10.38, 0.22], [2.88, 12.62, 10.7], [2.27, 12.43, 2.14], [2.4, 5.3, 7.53], [2.3, 4.08, 14.3], [2.99, 4.38, 2.67], [8.82, 4.0, 7.41], [2.01, 9.57, 12.6], [5.76, 13.74, 9.24], [4.67, 1.66, 7.84], [4.5, 10.17, 10.57], [9.48, 4.14, 11.53], [14.13, 10.8, 4.07], [6.52, 5.72, 5.44], [7.05, 9.92, 8.85], [10.96, 9.07, 9.32], [8.94, 10.7, 11.94], [9.53, 2.97, 3.48], [4.42, 11.75, 5.58], [12.33, 5.65, 9.59], [6.14, 7.62, 12.36], [11.97, 13.05, 9.77], [8.26, 0.63, 9.65], [12.48, 6.94, 5.87], [6.79, 13.74, 14.28], [4.82, 13.33, 3.19]], "Se": [[6.07, 11.27, 12.36], [10.66, 3.27, 9.26], [0.95, 12.83, 5.26], [13.72, 5.19, 7.47], [12.91, 8.14, 2.69], [10.47, 4.35, 5.46], [6.27, 11.54, 1.94], [2.86, 9.91, 2.43], [4.34, 4.26, 5.98], [6.17, 3.34, 9.21], [9.44, 12.78, 9.31], [3.48, 6.98, 9.23], [11.77, 4.12, 12.82], [9.1, 12.65, 13.74], [0.82, 11.0, 10.75], [2.0, 8.07, 5.7], [11.76, 11.81, 4.45], [2.22, 13.82, 8.48], [4.15, 2.23, 0.15], [7.08, 1.34, 12.5], [6.95, 3.62, 3.74], [3.37, 6.63, 14.0], [10.44, 7.16, 7.56], [2.22, 3.38, 9.35], [11.54, 10.68, 7.34], [8.06, 0.69, 1.72], [11.58, 11.05, 12.46], [12.73, 14.42, 7.62], [13.38, 8.3, 10.01], [14.15, 6.22, 13.95], [1.02, 0.97, 12.37], [6.54, 5.07, 12.67], [9.14, 4.83, 0.49], [3.23, 12.58, 14.19]]}}, "density": {"method": "The volume that VASP's r²SCAN+rVV10 gave after the learned potential's quench.", "known_error": "It was about 4% under the measured density in 32 chalcogenide glasses and films.", "g_per_cm3": 5.5}, "thermal_conductivity": {"method": "Calculated by the harmonic theory of Allen and Feldman, in r²SCAN+rVV10 without spin, by our plane-wave PAW DFT code. That relaxed the cell's atoms again at its volume, to 0.003 eV/Å, and found its force constants by perturbation theory, at 300 eV and Γ. They were interpolated to 4×4×4 wavevectors. The long-ranged forces of the Born charges are left out in this cell, where the filled and empty levels at that k-point, which may be a defect's, lie within 0.5 eV, and the levels there are smeared by 0.05 eV. A mode's diffusivity sums its couplings to the others by the heat flux, and we gave that sum's delta function a Gaussian's standard deviation of 0.34 meV, which is four spacings of the lower half of the modes. The modes have Bose–Einstein statistics, and the structure is frozen at every temperature. Anharmonicity, the long free paths of sound waves, any electrons' heat and a film's interfaces are left out.", "known_error": "It usually reads low, and it failed its check on changes. For about 35 chalcogenide glasses and films at room temperature, it gave a median of about 0.75 of the measured value, and 0.6 to 1.15 for eight in ten. Most bulk selenides read about 0.7, as did Ge₂Sb₂Te₅, the best-measured film, while one laboratory's films and two Te-rich glasses mostly read high. It followed the changes among bulk Ge–Ga–Se glasses, but among like tellurides it did worse than assuming none. Other temperatures are unchecked, and many such glasses soften or crystallise below 600 K.", "at_300_k_w_per_m_k": 0.156, "along_x_y_and_z_at_300_k_w_per_m_k": [0.162, 0.139, 0.168], "by_temperature_w_per_m_k": {"100 K": 0.144, "150 K": 0.151, "200 K": 0.154, "250 K": 0.155, "300 K": 0.156, "400 K": 0.157, "500 K": 0.157, "600 K": 0.158}}, "notes_on_the_results": {"remarks": ["1 of the 6 melts showed Bragg peaks at first, and ended amorphous only when cooled again, faster."]}, "run_times": ["r²SCAN+rVV10 relaxation, perturbation theory and Allen–Feldman sums in our DFT code (102 atoms): 1,203 s on 16 vCPUs (AMD EPYC)."]}